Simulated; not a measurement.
{"formula": "UO3", "space_group": "P2_12_12_1", "property": "band gap", "method": {"name": "HSE06, without phonons or spin–orbit coupling, but for the values that name the coupling", "program": "dft", "known_error": "In our three tests on gaps that end in an empty f level, HSE06 without spin–orbit coupling lay 0 to 1.1 eV above the measured optical gap."}, "notes": ["HSE06's band edges were sought on its k-mesh, at points where the ground state's bands lie at or near their edges, and where its own levels pointed to a narrower gap. So a place that symmetry doesn't fix is usually taken from those bands, and is only rough.", "The change that spin–orbit coupling makes to the gap is from HSE06 made self-consistent with it.", "Coordinates of k are in the reciprocal axes of the conventional cell.", "The remaining notes are on the crystal's structure and ground state.", "The measured crystal that matches it was made under high pressure, and may be only metastable at normal pressure.", "A real form can lie above another if it is made at high pressure or temperature. DFT can also misrank two forms, as r²SCAN puts rutile above anatase, and hcp Co above bcc."], "caution": "The crystal's structure or ground state is in some doubt; see the notes after the results.", "values": {"band_gap_eV": 3.77, "gap_type": "indirect", "valence_top_at": "zone-boundary point k = (0, 0, 0.5)", "conduction_bottom_at": "near k = (0.33, 0.33, 0)", "least_direct_gap_eV": 3.81, "least_direct_gap_at": "zone-boundary point k = (0, 0, 0.5)", "band_gap_with_spin_orbit_eV": 3.33, "gap_type_with_spin_orbit": "direct, or nearly so", "least_direct_gap_with_spin_orbit_eV": 3.33}, "measured": ["Measured on UO3 (phase not stated): band gap 2.3 eV.", "Measured on UO3 (P21): band gap 2.17 eV (experimental value quoted from Idriss)."], "structure": {"cell": {"a": 5.242, "b": 5.485, "c": 7.507}, "sites": [["U", "4a", 0.2168, 0.1205, 0.1836], ["O", "4a", 0.0391, 0.8608, 0.0909], ["O", "4a", 0.0773, 0.6167, 0.7477], ["O", "4a", 0.0857, 0.8688, 0.426]], "relaxed_in": "r²SCAN", "starting_structure": "a measured one from the Crystallography Open Database"}, "ground_state": {"method": "r²SCAN", "program": "dft", "energy_above_hull_meV_per_atom": 22, "band_gap_eV": 2.29, "band_gap_with_spin_orbit_eV": 1.82, "magnetic_order": "none"}, "notes_on_the_results": {"notes": ["The remaining notes are on the crystal's structure and ground state.", "The crystal lies 22 meV per atom above another structure of this formula, one from our own calculations in space group I4/mmm."]}, "run_times": {"this_property": ["HSE06 single point with band energies, 2 runs (16 atoms): 74 s (24 k-points, bands at 3 k-points) and 2.9 min (54 k-points, bands at 9 k-points) on 16 vCPUs (AMD EPYC).", "HSE06+SOC single point with band energies (16 atoms, 24 k-points, bands at 3 k-points): 5.0 min on 16 vCPUs (AMD EPYC).", "Together these used 2.4 vCPU-hours."]}}